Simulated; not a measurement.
{"formula": "CuFeSe2", "space_group": "P-42m", "property": "the band gap as a Kohn–Sham gap plus an explicit derivative discontinuity", "method": {"name": "the GLLB-SC potential, starting from the crystal as relaxed in r²SCAN", "program": "GPAW 26.7.0", "run_in": "GLLB-SC", "in_general": "Kuisma and colleagues' potential (2010) models exact exchange, and jumps when an electron is added. It runs self-consistently on the ground state's structure, in any antiferromagnetic order, without spin–orbit coupling. Against measured gaps (Tran and Blaha's list, 2017), at measured cells, ours err by 0.35 eV without bias for 29 common s–p semiconductors. They average 0.8 eV too high for 19 wide-gap insulators, and 0.9 too low for four copper(I) compounds. GPAW gives the levels and the discontinuity, and our own scripts find the band edges. Any check in JDFTx uses pseudopotentials from an atomic solver of our own, since it can't read GPAW's files.", "caveats": ["GLLB-SC is erratic for antiferromagnets. In our tests Fe₂O₃'s gap lay 2.8 eV over the measured one, and those of MnO, Cr₂O₃, CoO and NiO 0.3 to 1.3 under.", "X-rays barely tell Cu from Fe. Here Fe is on two sites in equal numbers, as Mössbauer spectra show. The structure was published in P-42c, but lies within 0.1 Å of one in P-42m with half the cell."]}, "notes": ["GLLB-SC is erratic for antiferromagnets. In our tests Fe₂O₃'s gap lay 2.8 eV over the measured one, and those of MnO, Cr₂O₃, CoO and NiO 0.3 to 1.3 under. Where a second program found a gap too, that differed from GPAW's by up to 0.9 eV."], "structure": {"cell": {"a": 5.54, "c": 5.595}, "sites": [["Cu", "2e", 0.5, 0, 0], ["Fe", "1a", 0, 0, 0], ["Fe", "1c", 0, 0, 0.5], ["Se", "4n", 0.2474, 0.2474, 0.2536]], "relaxed_in": "r²SCAN", "starting_structure": "a guess, made by exchanging Cu and Fe in an entry of the Crystallography Open Database"}, "values": {"band_gap_in_GLLB-SC_in_eV": 1.55, "excess_of_the_least_direct_gap_over_the_band_gap_in_GLLB-SC_in_eV": 0.19}, "notes_on_the_results": {"notes": ["Band gap in GLLB-SC, by GPAW, on the structure and in the magnetic order that r²SCAN gave: 1.55 eV, indirect. The least direct gap is 1.75 eV. That is in the zone of the magnetic cell, which is twice as large as the crystal's primitive cell and folds its bands. It began from free atoms with the ground state's moments, so a shell that has a choice of orbitals may have filled others than the ground state's.", "The Kohn–Sham levels lie 1.23 eV apart, and the derivative discontinuity raises the empty ones by 0.33 eV.", "Band gap in r²SCAN itself, by our DFT code in the ground state: 0.58 eV, indirect.", "Moments within atomic spheres in GLLB-SC: Fe 3.97 μB (r²SCAN has 3.18 to 3.29)."], "on_the_method": {"caveats": ["The least direct gap is 1.75 eV. That is in the zone of the magnetic cell, which is twice as large as the crystal's primitive cell and folds its bands. It began from free atoms with the ground state's moments, so a shell that has a choice of orbitals may have filled others than the ground state's."]}}, "run_times": {"this_calculation": ["GPAW, GLLB-SC ground state and band-edge search (16 atoms, 64 k-points, spin-polarised): 16 min on 16 vCPUs (AMD EPYC)."]}}